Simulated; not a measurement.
{"formula": "BaRh2", "space_group": "Fd-3m", "property": "phonon spectrum", "method": {"name": "harmonic phonons by finite displacements in r²SCAN", "program": "The DFT code for the forces and phonopy 4.13 for the interpolation, with our own scripts for the force constants and sums", "known_error": "In our tests on crystals that r²SCAN makes magnetic metals, the highest optical frequency at Γ, without any longitudinal shift, was typically 4% from the measured one and at worst 19% (12 crystals), but it gave a stable ferromagnet (hcp Co) a large imaginary mode in two programs."}, "notes": ["The force constants are from frozen waves at 3 distinct wavevectors, on a superlattice that is at least 11 Å across.", "The electrons are smeared by 0.15 eV, which weakens any anomaly that comes from the Fermi surface.", "The sums over the modes are given whether or not the crystal survives to each temperature, and leave out anharmonicity, thermal expansion, the electrons' part and the spins' part.", "The k-points can move a metal's low modes far: in our tests a denser mesh raised one by half in one metal, and made a large imaginary one real in another.", "The spectrum is that of this magnetic state, and weak moments that the real metal lacks could hide an instability.", "An instability that the Fermi surface causes between the calculated wavevectors could be missed, as could a weak one to a uniform strain.", "The Debye temperature is that of a Debye spectrum with the same mean frequency, and can lie far from the usual one, which rests on the sound waves.", "The dispersion's lines are in the reciprocal axes of the conventional cell, and run from Γ up to the wave that doubles the primitive cell. A point with * is interpolated, which is least sure for the lowest branches, and can make a real mode imaginary.", "The remaining notes are on the crystal's structure and ground state.", "A real form can lie above another if it is made at high pressure or temperature. DFT can also misrank two forms, as r²SCAN puts rutile above anatase, and hcp Co above bcc."], "caution": "The crystal's structure or ground state is in some doubt; see the notes after the results.", "values": {"has_imaginary_modes": false, "highest_frequency_cm-1": 181, "optical_frequencies_at_gamma_cm-1": [55, 55, 55, 91, 91, 93, 93, 93, 120, 120, 120, 126, 126, 126, 181], "frequencies_at_zone_boundary_cm-1": {"L": [52, 52, 57, 57, 69, 69, 77, 97, 104, 104, 108, 115, 120, 120, 132, 139, 139, 157], "X": [69, 69, 70, 70, 77, 77, 91, 91, 104, 104, 109, 109, 109, 109, 137, 137, 149, 149]}, "dispersion_cm-1": {"(ζ, 0, 0)": {"ζ = 0": [0, 0, 0, 55, 55, 55, 91, 91, 93, 93, 93, 120, 120, 120, 126, 126, 126, 181], "ζ = 1/4*": [23, 23, 36, 63, 63, 63, 81, 92, 94, 94, 95, 111, 111, 121, 124, 134, 134, 179], "ζ = 1/2*": [43, 43, 65, 65, 78, 78, 85, 97, 97, 97, 100, 100, 100, 109, 126, 142, 142, 171], "ζ = 3/4*": [59, 59, 59, 84, 86, 86, 88, 88, 94, 101, 103, 105, 105, 112, 121, 147, 147, 157], "ζ = 1": [69, 69, 70, 70, 77, 77, 91, 91, 104, 104, 109, 109, 109, 109, 137, 137, 149, 149]}, "(ζ, ζ, 0)": {"ζ = 0": [0, 0, 0, 55, 55, 55, 91, 91, 93, 93, 93, 120, 120, 120, 126, 126, 126, 181], "ζ = 1/4*": [25, 32, 53, 59, 68, 78, 79, 85, 95, 95, 97, 104, 110, 123, 128, 134, 135, 176], "ζ = 1/2*": [46, 54, 65, 66, 72, 81, 88, 91, 101, 101, 104, 108, 115, 117, 133, 136, 139, 161], "ζ = 3/4*": [57, 63, 70, 71, 72, 82, 85, 99, 101, 104, 106, 107, 116, 124, 133, 139, 143, 146], "ζ = 1": [69, 69, 70, 70, 77, 77, 91, 91, 104, 104, 109, 109, 109, 109, 137, 137, 149, 149]}, "(ζ, ζ, ζ)": {"ζ = 0": [0, 0, 0, 55, 55, 55, 91, 91, 93, 93, 93, 120, 120, 120, 126, 126, 126, 181], "ζ = 1/8*": [17, 17, 34, 57, 57, 67, 87, 87, 94, 94, 94, 109, 119, 119, 129, 129, 132, 179], "ζ = 1/4*": [33, 33, 62, 62, 64, 79, 79, 92, 95, 95, 98, 98, 118, 118, 133, 134, 134, 174], "ζ = 3/8*": [45, 45, 60, 60, 72, 72, 82, 90, 97, 102, 102, 118, 119, 119, 127, 137, 137, 165], "ζ = 1/2": [52, 52, 57, 57, 69, 69, 77, 97, 104, 104, 108, 115, 120, 120, 132, 139, 139, 157]}}, "density_of_states": {"bin_width_cm-1": 10, "percent_of_modes": [0, 0, 0, 1, 2, 7, 10, 10, 9, 12, 15, 7, 7, 9, 6, 2, 1, 1, 0]}, "mean_frequency_cm-1": 99, "mean_frequency_by_element_cm-1": {"Ba": 98, "Rh": 99}, "debye_temperature_of_the_mean_frequency_K": 189, "widest_gap_cm-1": 0, "zero_point_energy_meV_per_atom": 18.3, "vibrational_free_energy_meV_per_atom": {"50 K": 17, "100 K": 10, "200 K": -19, "298 K": -61, "600 K": -232, "1000 K": -519}, "vibrational_entropy_J_per_K_mol_atoms": {"50 K": 7.5, "100 K": 19.8, "200 K": 35.5, "298 K": 45.1, "600 K": 62.4, "1000 K": 75.1}, "isochoric_heat_capacity_J_per_K_mol_atoms": {"50 K": 13.5, "100 K": 20.9, "200 K": 23.8, "298 K": 24.4, "600 K": 24.8, "1000 K": 24.9}, "isochoric_specific_heat_at_298_K_J_per_g_K": 0.214, "mean_on_site_force_constant_N_per_m": {"Ba": 87, "Rh": 65}, "rms_displacement_along_one_axis_at_298_K_Å": {"Ba": 0.097, "Rh": 0.102}, "rms_displacement_along_one_axis_at_0_K_Å": {"Ba": 0.038, "Rh": 0.043}}, "measured": ["Measured: Debye temperature 178 K (calorimetric, T³ term of the low-temperature heat capacity)."], "structure": {"origin_choice": 2, "cell": {"a": 7.859}, "sites": [["Ba", "8a", 0.125, 0.125, 0.125], ["Rh", "16d", 0.5, 0.5, 0.5]], "relaxed_in": "r²SCAN", "starting_structure": "a calculated one from the Materials Project"}, "ground_state": {"method": "r²SCAN", "program": "dft", "energy_above_hull_meV_per_atom": 42, "magnetic_order": "ferromagnetic"}, "notes_on_the_results": {"notes": ["The zone's boundary is listed only where a wave doubles the cell. The softest mode there has 80% of its kinetic energy on Rh and 20% on Ba, and moves the atoms mostly across the wavevector. Rh moves furthest.", "The spectrum has no gap wider than 6 cm⁻¹.", "The forces are those of its calculated ferromagnetic order at 0 K.", "The remaining notes are on the crystal's structure and ground state.", "The crystal lies 42 meV per atom above another structure of this formula, one from our own calculations in space group P4_332.", "DFT often gives a metal weak moments that the real one lacks, so this one's may not be real."]}, "run_times": {"this_property": ["r²SCAN single point (6 atoms, 10×10×10 k-mesh, spin-polarised): 23 s on 4 vCPUs (AMD EPYC).", "r²SCAN single point, 7 runs (spin-polarised): from 51 s (6 atoms, 10×10×10 k-mesh) to 1.9 min (12 atoms, 500 k-points) on 16 vCPUs (AMD EPYC), summing to 11 min.", "phonopy, phonon spectrum and thermal properties from given force constants (6 atoms): 1 s on 4 vCPUs (AMD EPYC).", "phonopy, phonon density of states from given force constants (6 atoms): 1 s on 4 vCPUs (AMD EPYC).", "phonopy, phonon dispersion from given force constants (6 atoms): 1 s on 4 vCPUs (AMD EPYC).", "Together these used 3.0 vCPU-hours."]}}